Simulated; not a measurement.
{"material": "W₂B on AlN(0001)", "family": "contacts to nitride semiconductors", "design": {"semiconductor": "AlN", "face": "(0001)", "contact": "W2B"}, "name": "W₂B on AlN(0001)", "semiconductor": "AlN", "semiconductor_face": "(0001)", "contact": "W2B", "contact_structure": "relaxed from COD 1511333", "contact_space_group": "I4/mcm", "spin": "none, so any magnetic order is left out", "terminating_element": null, "segregated_element": null, "method": "Periodic cells of alternating semiconductor and contact, each with two interfaces and its own orientation of the contact, which takes the strain. The learned potential PET-MAD chose each cell's endings and arrangement. Our DFT code then relaxed all but the semiconductor's middle in r²SCAN (PAW, 480 eV). A barrier joins r²SCAN's Fermi level to the bulk's HSE06 band edges through the electrostatic potential in that middle, with spin–orbit coupling in the valence edge. It is the named face's, and the interface energy is the mean of that face's and the opposite one's. The interface energy is against the bulk semiconductor and the strained contact, whose strain energy is the learned potential's, at the chemical potentials given, which are in the middle of any range that is left free, and against the pure element for any added atoms. That with no reservoir has each cell at the potentials that favour it least, of those that the two crystals allow. A relaxation has settled once its forces are under 0.12 eV/Å and the next step promises under 0.03 eV, or once they are under 0.35 eV/Å and two steps have gained under 0.03 eV.", "check_against_measurements": {"summary": "This method failed its comparison with measurements on such contacts. Against published electron barriers of 13 contacts on GaN and AlN, it was 1.16 eV off (root mean square), though studies of n-type and p-type layers differ by more than that among themselves. Within one study, the difference between two contacts was 1.00 eV off, which is worse than the 0.42 eV of predicting none. AlGaN₂, BN, most compounds and interface energies are unchecked. That comparison came before the search was made to favour stoichiometric faces, and a rerun of most of its cases was still worse than predicting none. The calculated gaps of GaN and AlN are 3.15 and 5.61 eV, against a measured 3.43 (Liu et al., MRS Proceedings) and 6.02 (Physical Review B 82, 075208, 2010). So these values are this method's, and aren't known to be a real contact's.", "properties": {}}, "notes": ["on this polar face the barrier is rough, as the potential's slope in the semiconductor's middle is followed in a straight line to the face", "every interface is clean and at 0 K; the search lets the outer 3 to 4 Å of each crystal mix, which for a reactive metal can take up most or all of the contact, as that may be only 11 Å thick", "the search is short and can miss the lowest arrangement, and the barriers have no image lowering or band bending", "the k-mesh is shifted to leave out the zone's centre, so states at a band's very edge aren't sampled; a negative barrier means that the Fermi level lies in the band, and its size is rough", "VASP supplied the band edges' small steps from the k-mesh to the true extrema, and the spin–orbit shift", "in choosing the cells, any more or less N than a stoichiometric face has was priced at whichever end of the semiconductor's range of chemical potentials favours it least", "the search could add or remove outer atoms, so the element that meets the contact needn't be the one that usually ends this face"], "electron_barrier_eV": 2.31, "hole_barrier_eV": 3.3, "hse06_band_gap_eV": 5.61, "interface_energy_J_per_m2": 3.17, "interface_energy_with_no_reservoir_J_per_m2": 3.34, "values_are": "means over the cells", "cells_without_a_result": 0, "barrier_standard_error_eV": 0.15, "barrier_standard_error_is": "from these cells' scatter", "chemical_potentials_against_the_elements_eV": {"Al": -1.63, "N": -1.63, "W": -0.2, "B": -0.4}, "cells": [{"contact_face": "(101)", "contact_strains_percent": [-1.0, -3.2], "area_angstrom2": 58.5, "formula": "Al63B24N63W42", "electron_barrier_eV": 2.51, "hole_barrier_eV": 3.1, "interface_energy_J_per_m2": 2.93, "rough_electron_barrier_at_the_opposite_face_eV": 2.44, "k_mesh": [6, 4, 1], "largest_force_eV_per_angstrom": 0.098, "relaxation_settled": true, "thickest_mixed_layer_angstrom": 0.0, "contact_atoms": 66, "contact_atoms_over_3.6_angstrom_from_the_semiconductors": 45, "structure_from_the_learned_potential": {"lattice_angstrom": [[0.0, 5.38, 0.0], [-10.871, -2.69, 0.0], [-4.264, -2.536, 36.224]], "species": ["W", "W", "W", "B", "B", "B", "W", "W", "W", "B", "W", "B", "W", "W", "W", "W", "W", "B", "B", "N", "N", "N", "N", "N", "N", "N", "Al", "Al", "Al", "Al", "Al", "Al", "Al", "N", "N", "N", "N", "N", "N", "N", "Al", "Al", "Al", "Al", "Al", "Al", "Al", "N", "N", "N", "N", "N", "N", "N", "Al", "Al", "Al", "Al", "Al", "Al", "Al", "N", "N", "N", "N", "N", "N", "N", "Al", "Al", "Al", "Al", "Al", "Al", "Al", "N", "N", "N", "N", "N", "N", "N", "Al", "Al", "Al", "Al", "Al", "Al", "Al", "N", "N", "N", "N", "N", "N", "N", "Al", "Al", "Al", "Al", "Al", "Al", "Al", "N", "N", "N", "N", "N", "N", "N", "Al", "Al", "Al", "Al", "Al", "Al", "Al", "N", "N", "N", "N", "N", "N", "N", "Al", "Al", "Al", "Al", "Al", "Al", "Al", "N", "N", "N", "N", "N", "N", "N", "Al", "Al", "Al", "Al", "Al", "Al", "Al", "B", "B", "W", "W", "B", "W", "B", "B", "W", "W", "W", "W", "W", "W", "B", "B", "B", "W", "W", "W", "W", "W", "W", "B", "B", "B", "W", "W", "W", "W", "W", "W", "B", "B", "B", "W", "W", "W", "W", "W", "W", "B", "B", "B", "W", "W", "W"], "cartesian_positions_angstrom": [[-6.944, 3.554, -14.615], [-10.598, 0.866, -14.594], [-3.372, 0.873, -14.507], [-9.066, -0.929, -14.25], [-5.48, 1.786, -14.199], [-1.815, 4.419, -14.075], [-7.653, 0.908, -13.986], [-0.412, 0.919, -13.957], [-4.031, 3.587, -13.783], [-7.735, -0.899, -12.736], [-9.042, 2.682, -12.704], [-0.458, 4.413, -12.619], [-5.567, 0.092, -12.561], [-1.799, 2.584, -12.388], [-9.733, -0.054, -12.186], [-2.642, 0.051, -12.137], [-6.289, 2.746, -12.148], [-4.142, 2.043, -11.906], [-0.264, 0.426, -11.597], [-7.733, 2.655, -10.443], [-4.701, 2.602, -10.413], [-6.128, -0.059, -10.36], [-1.59, 2.728, -10.2], [-9.365, 0.036, -10.206], [-3.065, -0.047, -10.136], [-0.034, 0.106, -10.121], [-7.736, -0.899, -9.794], [-4.635, -0.956, -9.711], [-9.304, 1.844, -9.696], [-3.104, 1.771, -9.674], [-6.212, 1.668, -9.66], [-1.538, 4.467, -9.558], [-0.059, 1.874, -9.546], [-7.756, -0.902, -7.872], [-4.664, -0.936, -7.814], [-9.304, 1.821, -7.813], [-6.218, 1.774, -7.811], [-3.124, 1.792, -7.781], [-1.539, 4.482, -7.703], [-0.006, 1.821, -7.7], [-6.212, -0.028, -7.195], [-9.294, 0.017, -7.187], [-7.759, 2.703, -7.19], [-3.121, -0.009, -7.172], [-4.667, 2.675, -7.163], [-10.857, -2.678, -7.137], [-1.575, 2.689, -7.118], [-9.302, 0.007, -5.293], [-6.213, -0.006, -5.303], [-7.759, 2.695, -5.3], [-3.117, -0.002, -5.282], [-4.667, 2.685, -5.282], [0.009, -0.001, -5.26], [-1.563, 2.685, -5.247], [0.008, 1.799, -4.674], [-7.762, -0.896, -4.674], [-9.309, 1.795, -4.671], [-4.663, -0.901, -4.674], [-6.215, 1.787, -4.678], [-1.557, 4.486, -4.67], [-3.115, 1.787, -4.664], [0.0, 1.793, -2.781], [-7.765, -0.897, -2.781], [-9.318, 1.793, -2.781], [-4.659, -0.897, -2.781], [-6.212, 1.793, -2.781], [-1.553, 4.483, -2.781], [-3.106, 1.793, -2.781], [-9.318, 0.0, -2.193], [-6.212, 0.0, -2.193], [-7.765, 2.69, -2.193], [-3.106, 0.0, -2.193], [-4.659, 2.69, -2.193], [0.0, 0.0, -2.193], [-1.553, 2.69, -2.193], [-9.318, 0.0, -0.294], [-6.212, 0.0, -0.294], [-7.765, 2.69, -0.294], [-3.106, 0.0, -0.294], [-4.659, 2.69, -0.294], [0.0, 0.0, -0.294], [-1.553, 2.69, -0.294], [0.0, 1.793, 0.294], [-7.765, -0.897, 0.294], [-9.318, 1.793, 0.294], [-4.659, -0.897, 0.294], [-6.212, 1.793, 0.294], [-1.553, 4.483, 0.294], [-3.106, 1.793, 0.294], [0.0, 1.793, 2.193], [-7.765, -0.897, 2.193], [-9.318, 1.793, 2.193], [-4.659, -0.897, 2.193], [-6.212, 1.793, 2.193], [-1.553, 4.483, 2.193], [-3.106, 1.793, 2.193], [-9.318, 0.0, 2.781], [-6.212, 0.0, 2.781], [-7.765, 2.69, 2.781], [-3.106, 0.0, 2.781], [-4.659, 2.69, 2.781], [0.0, 0.0, 2.781], [-1.553, 2.69, 2.781], [-9.324, 0.004, 4.691], [-6.216, -0.001, 4.687], [-7.773, 2.689, 4.694], [-3.101, -0.001, 4.695], [-4.655, 2.685, 4.676], [0.003, 0.004, 4.688], [-1.547, 2.689, 4.701], [0.008, 1.788, 5.279], [-7.775, -0.894, 5.263], [-9.328, 1.792, 5.277], [-4.661, -0.904, 5.243], [-6.211, 1.798, 5.248], [-1.541, 4.487, 5.266], [-3.106, 1.797, 5.26], [-4.664, -0.912, 7.145], [-6.201, 1.808, 7.153], [-7.78, -0.889, 7.173], [-1.532, 4.489, 7.186], [-3.11, 1.802, 7.183], [-9.341, 1.794, 7.205], [-10.855, -0.912, 7.211], [-6.21, 0.01, 7.69], [-3.116, -0.013, 7.693], [-7.768, 2.686, 7.722], [-1.538, 2.689, 7.724], [-4.663, 2.697, 7.743], [-9.314, 0.009, 7.789], [-0.003, 0.003, 7.808], [-6.201, 0.024, 9.574], [-3.14, -0.04, 9.578], [-7.757, 2.666, 9.612], [-1.53, 2.681, 9.634], [-9.31, 0.011, 9.739], [-4.646, 2.689, 9.778], [-0.029, 0.007, 9.885], [-3.05, 1.734, 10.168], [-7.707, -0.941, 10.197], [-1.654, 4.432, 10.242], [-4.699, -0.838, 10.268], [-6.246, 1.762, 10.282], [-10.865, -0.826, 10.375], [-9.251, 1.812, 10.419], [-6.551, -1.584, 12.226], [-2.894, 1.042, 12.239], [-4.413, 2.807, 12.464], [-0.74, 0.148, 12.52], [-6.545, 2.027, 12.661], [-7.985, 0.2, 12.662], [-2.928, -0.702, 12.676], [-10.19, -0.728, 12.777], [-1.468, 2.877, 12.959], [-5.081, 0.193, 12.989], [-8.674, 2.907, 13.044], [-10.114, 1.022, 14.277], [-2.836, 1.046, 14.408], [-6.439, 3.734, 14.429], [-1.381, 4.616, 14.607], [-4.986, 1.931, 14.658], [-8.619, -0.76, 14.701], [-3.539, 3.737, 14.861], [-10.79, -1.653, 14.89], [-7.141, 1.062, 14.934], [-1.336, 2.847, 16.154], [-4.95, 0.153, 16.185], [-8.588, 2.849, 16.175], [-10.742, 1.946, 16.418], [-3.492, 1.959, 16.48], [-7.125, -0.73, 16.487], [-2.005, 0.156, 16.772], [-5.633, 2.855, 16.812], [-9.266, 0.182, 16.762], [-3.432, 3.725, 18.006], [-7.056, 1.031, 18.038], [-10.668, -1.655, 17.995], [-1.946, 1.945, 18.297], [-5.558, -0.743, 18.38], [-9.185, 1.949, 18.331], [-4.11, 1.051, 18.593], [-7.729, -1.639, 18.605], [-0.47, 3.733, 18.569], [-1.919, 0.147, 19.825], [-5.569, 2.834, 19.893], [-9.153, 0.164, 19.881], [-0.469, 1.936, 20.061], [-4.115, -0.752, 20.08], [-7.721, 1.953, 20.173], [-2.593, 2.861, 20.418], [-6.241, 0.184, 20.494], [-9.828, 2.862, 20.439]]}, "structure_relaxed_in_r2scan": {"lattice_angstrom": [[0.0, 5.38, 0.0], [-10.871, -2.69, 0.0], [-4.216, -2.55, 36.244]], "species": ["W", "W", "W", "B", "B", "B", "W", "W", "W", "B", "W", "B", "W", "W", "W", "W", "W", "B", "B", "N", "N", "N", "N", "N", "N", "N", "Al", "Al", "Al", "Al", "Al", "Al", "Al", "N", "N", "N", "N", "N", "N", "N", "Al", "Al", "Al", "Al", "Al", "Al", "Al", "N", "N", "N", "N", "N", "N", "N", "Al", "Al", "Al", "Al", "Al", "Al", "Al", "N", "N", "N", "N", "N", "N", "N", "Al", "Al", "Al", "Al", "Al", "Al", "Al", "N", "N", "N", "N", "N", "N", "N", "Al", "Al", "Al", "Al", "Al", "Al", "Al", "N", "N", "N", "N", "N", "N", "N", "Al", "Al", "Al", "Al", "Al", "Al", "Al", "N", "N", "N", "N", "N", "N", "N", "Al", "Al", "Al", "Al", "Al", "Al", "Al", "N", "N", "N", "N", "N", "N", "N", "Al", "Al", "Al", "Al", "Al", "Al", "Al", "N", "N", "N", "N", "N", "N", "N", "Al", "Al", "Al", "Al", "Al", "Al", "Al", "B", "B", "W", "W", "B", "W", "B", "B", "W", "W", "W", "W", "W", "W", "B", "B", "B", "W", "W", "W", "W", "W", "W", "B", "B", "B", "W", "W", "W", "W", "W", "W", "B", "B", "B", "W", "W", "W", "W", "W", "W", "B", "B", "B", "W", "W", "W"], "cartesian_positions_angstrom": [[-6.943, 3.544, -14.624], [-10.613, 0.856, -14.569], [-3.395, 0.87, -14.503], [-9.063, -0.92, -14.234], [-5.468, 1.782, -14.196], [-1.826, 4.424, -14.036], [-7.641, 0.92, -14.002], [-0.422, 0.929, -13.925], [-4.06, 3.588, -13.796], [-7.75, -0.908, -12.768], [-9.068, 2.672, -12.724], [-0.497, 4.407, -12.596], [-5.565, 0.131, -12.573], [-1.844, 2.616, -12.421], [-9.69, -0.006, -12.201], [-2.692, 0.069, -12.15], [-6.318, 2.75, -12.147], [-4.154, 2.065, -11.896], [-0.19, 0.401, -11.591], [-7.71, 2.649, -10.38], [-4.716, 2.615, -10.378], [-6.138, -0.054, -10.326], [-1.601, 2.72, -10.167], [-9.372, 0.036, -10.178], [-3.064, -0.035, -10.113], [-0.042, 0.116, -10.099], [-7.739, -0.903, -9.794], [-4.635, -0.949, -9.716], [-9.305, 1.853, -9.708], [-3.112, 1.779, -9.676], [-6.21, 1.671, -9.641], [-1.54, 4.464, -9.574], [-0.066, 1.881, -9.55], [-7.758, -0.899, -7.84], [-4.661, -0.934, -7.79], [-9.306, 1.823, -7.792], [-6.213, 1.773, -7.771], [-3.126, 1.792, -7.756], [-1.536, 4.482, -7.69], [-0.007, 1.822, -7.683], [-6.21, -0.031, -7.194], [-9.296, 0.02, -7.194], [-7.76, 2.704, -7.192], [-3.117, -0.008, -7.181], [-4.664, 2.676, -7.16], [-10.857, -2.677, -7.146], [-1.575, 2.691, -7.128], [-9.302, 0.008, -5.283], [-6.212, -0.005, -5.288], [-7.76, 2.696, -5.288], [-3.115, -0.002, -5.273], [-4.666, 2.685, -5.266], [0.01, 0.0, -5.253], [-1.562, 2.686, -5.241], [0.008, 1.799, -4.684], [-7.762, -0.895, -4.682], [-9.309, 1.796, -4.679], [-4.661, -0.9, -4.681], [-6.216, 1.788, -4.685], [-1.555, 4.486, -4.681], [-3.113, 1.787, -4.674], [0.0, 1.793, -2.781], [-7.765, -0.897, -2.781], [-9.318, 1.793, -2.781], [-4.659, -0.897, -2.781], [-6.212, 1.793, -2.781], [-1.553, 4.483, -2.781], [-3.106, 1.793, -2.781], [-9.318, 0.0, -2.193], [-6.212, 0.0, -2.193], [-7.765, 2.69, -2.193], [-3.106, 0.0, -2.193], [-4.659, 2.69, -2.193], [0.0, 0.0, -2.193], [-1.553, 2.69, -2.193], [-9.318, 0.0, -0.294], [-6.212, 0.0, -0.294], [-7.765, 2.69, -0.294], [-3.106, 0.0, -0.294], [-4.659, 2.69, -0.294], [0.0, 0.0, -0.294], [-1.553, 2.69, -0.294], [0.0, 1.793, 0.294], [-7.765, -0.897, 0.294], [-9.318, 1.793, 0.294], [-4.659, -0.897, 0.294], [-6.212, 1.793, 0.294], [-1.553, 4.483, 0.294], [-3.106, 1.793, 0.294], [0.0, 1.793, 2.193], [-7.765, -0.897, 2.193], [-9.318, 1.793, 2.193], [-4.659, -0.897, 2.193], [-6.212, 1.793, 2.193], [-1.553, 4.483, 2.193], [-3.106, 1.793, 2.193], [-9.318, 0.0, 2.781], [-6.212, 0.0, 2.781], [-7.765, 2.69, 2.781], [-3.106, 0.0, 2.781], [-4.659, 2.69, 2.781], [0.0, 0.0, 2.781], [-1.553, 2.69, 2.781], [-9.324, 0.004, 4.684], [-6.216, 0.001, 4.679], [-7.772, 2.691, 4.684], [-3.104, -0.001, 4.685], [-4.658, 2.688, 4.668], [0.002, 0.003, 4.678], [-1.549, 2.688, 4.69], [0.005, 1.787, 5.285], [-7.774, -0.892, 5.272], [-9.327, 1.795, 5.285], [-4.664, -0.904, 5.256], [-6.212, 1.8, 5.26], [-1.542, 4.486, 5.27], [-3.11, 1.796, 5.267], [-4.669, -0.91, 7.147], [-6.206, 1.809, 7.151], [-7.78, -0.886, 7.169], [-1.534, 4.486, 7.172], [-3.116, 1.796, 7.17], [-9.336, 1.797, 7.195], [-10.862, -0.911, 7.197], [-6.214, 0.016, 7.721], [-3.114, -0.017, 7.711], [-7.765, 2.689, 7.75], [-1.548, 2.686, 7.738], [-4.667, 2.694, 7.778], [-9.32, 0.01, 7.8], [-0.002, 0.001, 7.829], [-6.211, 0.031, 9.588], [-3.125, -0.05, 9.574], [-7.75, 2.677, 9.619], [-1.552, 2.67, 9.62], [-9.32, 0.012, 9.719], [-4.648, 2.686, 9.74], [-0.016, -0.002, 9.83], [-3.066, 1.719, 10.194], [-7.712, -0.931, 10.23], [-1.638, 4.423, 10.265], [-4.694, -0.84, 10.256], [-6.24, 1.772, 10.347], [-10.875, -0.834, 10.353], [-9.248, 1.807, 10.407], [-6.535, -1.592, 12.231], [-2.862, 1.042, 12.267], [-4.411, 2.843, 12.523], [-0.74, 0.175, 12.552], [-6.534, 2.017, 12.693], [-7.992, 0.204, 12.689], [-2.893, -0.696, 12.755], [-10.157, -0.746, 12.769], [-1.45, 2.84, 13.003], [-5.037, 0.178, 12.981], [-8.668, 2.871, 13.062], [-10.114, 1.02, 14.277], [-2.858, 1.06, 14.461], [-6.438, 3.728, 14.453], [-1.427, 4.604, 14.571], [-5.019, 1.929, 14.661], [-8.639, -0.773, 14.686], [-3.552, 3.734, 14.9], [-10.802, -1.674, 14.889], [-7.139, 1.05, 14.942], [-1.332, 2.858, 16.162], [-4.959, 0.16, 16.228], [-8.591, 2.84, 16.18], [-10.72, 1.949, 16.443], [-3.475, 1.962, 16.526], [-7.12, -0.739, 16.502], [-1.985, 0.141, 16.776], [-5.621, 2.853, 16.836], [-9.25, 0.174, 16.749], [-3.414, 3.72, 18.028], [-7.044, 1.013, 18.052], [-10.657, -1.658, 18.006], [-1.928, 1.939, 18.323], [-5.527, -0.754, 18.432], [-9.169, 1.939, 18.337], [-4.088, 1.048, 18.626], [-7.698, -1.656, 18.617], [-0.445, 3.727, 18.57], [-1.895, 0.138, 19.847], [-5.54, 2.821, 19.943], [-9.117, 0.162, 19.894], [-0.443, 1.942, 20.051], [-4.1, -0.763, 20.1], [-7.686, 1.948, 20.19], [-2.554, 2.86, 20.456], [-6.203, 0.184, 20.533], [-9.793, 2.875, 20.448]]}}, {"contact_face": "(301)", "contact_strains_percent": [1.3, -3.2], "area_angstrom2": 41.8, "formula": "Al45B16N45W28", "electron_barrier_eV": 1.97, "hole_barrier_eV": 3.64, "interface_energy_J_per_m2": 3.23, "rough_electron_barrier_at_the_opposite_face_eV": 2.61, "k_mesh": [6, 4, 1], "largest_force_eV_per_angstrom": 0.079, "relaxation_settled": true, "thickest_mixed_layer_angstrom": 0.0, "contact_atoms": 44, "contact_atoms_over_3.6_angstrom_from_the_semiconductors": 28, "structure_from_the_learned_potential": {"lattice_angstrom": [[0.0, 5.38, 0.0], [-7.765, -2.69, 0.0], [-2.584, -0.341, 35.47]], "species": ["B", "W", "W", "B", "W", "W", "B", "W", "B", "W", "W", "W", "B", "N", "N", "N", "N", "N", "Al", "Al", "Al", "Al", "Al", "N", "N", "N", "N", "N", "Al", "Al", "Al", "Al", "Al", "N", "N", "N", "N", "N", "Al", "Al", "Al", "Al", "Al", "N", "N", "N", "N", "N", "Al", "Al", "Al", "Al", "Al", "N", "N", "N", "N", "N", "Al", "Al", "Al", "Al", "Al", "N", "N", "N", "N", "N", "Al", "Al", "Al", "Al", "Al", "N", "N", "N", "N", "N", "Al", "Al", "Al", "Al", "Al", "N", "N", "N", "N", "N", "Al", "Al", "Al", "Al", "Al", "N", "N", "N", "N", "N", "Al", "Al", "Al", "Al", "Al", "B", "B", "W", "W", "B", "W", "W", "W", "B", "W", "B", "W", "W", "B", "W", "W", "B", "W", "W", "B", "W", "W", "B", "W", "W", "B", "W", "W", "B", "W", "W"], "cartesian_positions_angstrom": [[-4.231, 1.33, -14.828], [-2.607, 3.072, -14.627], [-7.723, -0.431, -14.549], [-6.1, 1.366, -14.122], [-2.241, 0.477, -13.777], [-4.838, -0.498, -13.509], [-0.929, 4.045, -13.215], [-7.15, -2.314, -12.728], [-2.836, 4.028, -12.609], [-4.424, 2.279, -12.596], [-1.552, 2.301, -12.055], [-6.791, 0.445, -12.044], [-3.214, 0.268, -11.759], [-7.728, 2.671, -10.39], [-4.639, 2.673, -10.345], [-3.116, 0.013, -10.272], [-6.235, 0.035, -10.173], [-1.585, 2.631, -10.092], [-4.666, -0.932, -9.734], [-1.521, 4.489, -9.711], [-6.181, 1.863, -9.649], [-7.749, -0.97, -9.626], [-3.18, 1.792, -9.597], [-4.651, -0.906, -7.823], [-1.546, 4.497, -7.814], [-6.21, 1.808, -7.775], [-7.757, -0.916, -7.761], [-3.129, 1.785, -7.74], [-6.2, -0.001, -7.187], [-1.554, 2.692, -7.188], [-3.108, -0.012, -7.169], [-0.003, 5.372, -7.148], [-4.666, 2.701, -7.147], [-6.206, 0.0, -5.292], [-3.107, -0.007, -5.283], [-4.663, 2.694, -5.268], [-0.003, -0.005, -5.269], [-1.552, 2.692, -5.292], [0.001, 1.795, -4.68], [-4.66, -0.895, -4.669], [-6.213, 1.79, -4.672], [-1.556, 4.478, -4.67], [-3.104, 1.792, -4.68], [0.0, 1.793, -2.781], [-4.659, -0.897, -2.781], [-6.212, 1.793, -2.781], [-1.553, 4.483, -2.781], [-3.106, 1.793, -2.781], [-6.212, 0.0, -2.193], [-3.106, 0.0, -2.193], [-4.659, 2.69, -2.193], [0.0, 0.0, -2.193], [-1.553, 2.69, -2.193], [-6.212, 0.0, -0.294], [-3.106, 0.0, -0.294], [-4.659, 2.69, -0.294], [0.0, 0.0, -0.294], [-1.553, 2.69, -0.294], [0.0, 1.793, 0.294], [-4.659, -0.897, 0.294], [-6.212, 1.793, 0.294], [-1.553, 4.483, 0.294], [-3.106, 1.793, 0.294], [0.0, 1.793, 2.193], [-4.659, -0.897, 2.193], [-6.212, 1.793, 2.193], [-1.553, 4.483, 2.193], [-3.106, 1.793, 2.193], [-6.212, 0.0, 2.781], [-3.106, 0.0, 2.781], [-4.659, 2.69, 2.781], [0.0, 0.0, 2.781], [-1.553, 2.69, 2.781], [-6.208, -0.004, 4.697], [-3.111, -0.002, 4.682], [-4.656, 2.695, 4.698], [-0.003, 0.004, 4.696], [-1.552, 2.689, 4.695], [0.002, 1.798, 5.265], [-4.652, -0.893, 5.271], [-6.211, 1.793, 5.246], [-1.563, 4.486, 5.251], [-3.105, 1.783, 5.253], [-6.21, 1.793, 7.155], [-1.572, 4.49, 7.162], [-3.105, 1.768, 7.166], [-7.758, -0.882, 7.204], [-4.645, -0.889, 7.222], [-0.007, 5.364, 7.698], [-4.651, 2.669, 7.712], [-1.582, 2.704, 7.715], [-6.201, 0.024, 7.73], [-3.085, 0.005, 7.793], [-0.008, 5.36, 9.594], [-4.642, 2.647, 9.608], [-1.606, 2.708, 9.619], [-6.216, 0.033, 9.73], [-3.066, -0.003, 9.825], [-0.055, 1.786, 10.054], [-4.671, -0.977, 10.173], [-6.219, 1.892, 10.284], [-1.456, 4.428, 10.388], [-3.102, 1.851, 10.389], [-7.576, -1.616, 12.171], [-0.688, 2.558, 12.175], [-6.098, 0.075, 12.234], [-3.352, -0.299, 12.334], [-1.542, 1.076, 12.533], [-5.613, 2.864, 12.97], [-0.446, 4.54, 13.132], [-2.766, 2.791, 13.611], [-4.469, 1.028, 13.681], [-0.076, 1.94, 14.2], [-6.222, 1.028, 14.339], [-2.382, 0.202, 14.737], [-4.932, -0.834, 14.886], [-1.15, 3.711, 15.296], [-4.56, 1.98, 15.71], [-7.189, 2.694, 15.728], [-2.942, 3.704, 15.976], [-6.865, 0.149, 16.555], [-1.666, 1.884, 16.627], [-5.559, -1.689, 17.095], [-1.333, 4.627, 17.472], [-3.927, 0.052, 17.403], [-7.492, -1.696, 17.85], [-3.603, 2.834, 18.24], [-6.146, 1.859, 18.402], [-2.268, 0.994, 18.798], [-5.834, -0.727, 19.211], [-0.655, 2.748, 19.189], [-4.167, 0.993, 19.52], [-0.333, 0.138, 20.055], [-2.853, -0.84, 20.124]]}, "structure_relaxed_in_r2scan": {"lattice_angstrom": [[0.0, 5.38, 0.0], [-7.765, -2.69, 0.0], [-2.591, -0.319, 35.504]], "species": ["B", "W", "W", "B", "W", "W", "B", "W", "B", "W", "W", "W", "B", "N", "N", "N", "N", "N", "Al", "Al", "Al", "Al", "Al", "N", "N", "N", "N", "N", "Al", "Al", "Al", "Al", "Al", "N", "N", "N", "N", "N", "Al", "Al", "Al", "Al", "Al", "N", "N", "N", "N", "N", "Al", "Al", "Al", "Al", "Al", "N", "N", "N", "N", "N", "Al", "Al", "Al", "Al", "Al", "N", "N", "N", "N", "N", "Al", "Al", "Al", "Al", "Al", "N", "N", "N", "N", "N", "Al", "Al", "Al", "Al", "Al", "N", "N", "N", "N", "N", "Al", "Al", "Al", "Al", "Al", "N", "N", "N", "N", "N", "Al", "Al", "Al", "Al", "Al", "B", "B", "W", "W", "B", "W", "W", "W", "B", "W", "B", "W", "W", "B", "W", "W", "B", "W", "W", "B", "W", "W", "B", "W", "W", "B", "W", "W", "B", "W", "W"], "cartesian_positions_angstrom": [[-4.141, 1.338, -14.85], [-2.551, 3.066, -14.618], [-7.66, -0.426, -14.563], [-6.048, 1.377, -14.128], [-2.189, 0.485, -13.759], [-4.782, -0.498, -13.536], [-0.826, 4.056, -13.263], [-7.081, -2.335, -12.689], [-2.829, 4.034, -12.596], [-4.447, 2.303, -12.596], [-1.485, 2.348, -12.076], [-6.744, 0.418, -12.049], [-3.204, 0.224, -11.74], [-7.724, 2.687, -10.311], [-4.645, 2.67, -10.304], [-3.122, 0.025, -10.249], [-6.232, 0.045, -10.155], [-1.585, 2.642, -10.072], [-4.667, -0.932, -9.735], [-1.519, 4.498, -9.714], [-6.186, 1.868, -9.635], [-7.756, -0.948, -9.631], [-3.172, 1.805, -9.608], [-4.655, -0.906, -7.797], [-1.55, 4.499, -7.786], [-6.21, 1.806, -7.742], [-7.757, -0.909, -7.736], [-3.129, 1.785, -7.721], [-6.201, -0.001, -7.186], [-1.556, 2.694, -7.196], [-3.11, -0.011, -7.174], [-0.006, 5.376, -7.155], [-4.664, 2.701, -7.15], [-6.207, 0.001, -5.276], [-3.108, -0.006, -5.27], [-4.662, 2.695, -5.257], [-0.005, -0.003, -5.259], [-1.553, 2.692, -5.281], [-0.0, 1.796, -4.69], [-4.66, -0.894, -4.676], [-6.214, 1.792, -4.681], [-1.556, 4.479, -4.68], [-3.104, 1.793, -4.689], [0.0, 1.793, -2.781], [-4.659, -0.897, -2.781], [-6.212, 1.793, -2.781], [-1.553, 4.483, -2.781], [-3.106, 1.793, -2.781], [-6.212, 0.0, -2.193], [-3.106, 0.0, -2.193], [-4.659, 2.69, -2.193], [0.0, 0.0, -2.193], [-1.553, 2.69, -2.193], [-6.212, 0.0, -0.294], [-3.106, 0.0, -0.294], [-4.659, 2.69, -0.294], [0.0, 0.0, -0.294], [-1.553, 2.69, -0.294], [0.0, 1.793, 0.294], [-4.659, -0.897, 0.294], [-6.212, 1.793, 0.294], [-1.553, 4.483, 0.294], [-3.106, 1.793, 0.294], [0.0, 1.793, 2.193], [-4.659, -0.897, 2.193], [-6.212, 1.793, 2.193], [-1.553, 4.483, 2.193], [-3.106, 1.793, 2.193], [-6.212, 0.0, 2.781], [-3.106, 0.0, 2.781], [-4.659, 2.69, 2.781], [0.0, 0.0, 2.781], [-1.553, 2.69, 2.781], [-6.209, -0.006, 4.685], [-3.112, -0.006, 4.674], [-4.658, 2.692, 4.69], [-0.006, -0.002, 4.686], [-1.554, 2.684, 4.685], [0.001, 1.794, 5.273], [-4.655, -0.894, 5.286], [-6.213, 1.789, 5.258], [-1.566, 4.48, 5.264], [-3.108, 1.778, 5.265], [-6.214, 1.786, 7.152], [-1.574, 4.478, 7.16], [-3.11, 1.76, 7.161], [-7.765, -0.892, 7.184], [-4.651, -0.891, 7.211], [-0.011, 5.359, 7.722], [-4.652, 2.667, 7.735], [-1.585, 2.688, 7.741], [-6.212, 0.014, 7.764], [-3.088, -0.004, 7.828], [-0.014, 5.354, 9.593], [-4.643, 2.66, 9.605], [-1.611, 2.671, 9.616], [-6.231, 0.022, 9.706], [-3.066, -0.015, 9.796], [-0.059, 1.773, 10.113], [-4.679, -0.963, 10.204], [-6.21, 1.89, 10.287], [-1.467, 4.402, 10.367], [-3.127, 1.838, 10.423], [-7.554, -1.532, 12.212], [-0.696, 2.633, 12.206], [-6.04, 0.152, 12.303], [-3.362, -0.321, 12.349], [-1.543, 1.133, 12.584], [-5.648, 2.879, 13.028], [-0.433, 4.618, 13.167], [-2.749, 2.812, 13.631], [-4.43, 1.091, 13.69], [-0.069, 2.007, 14.227], [-6.221, 1.059, 14.404], [-2.381, 0.235, 14.734], [-4.913, -0.785, 14.924], [-1.122, 3.754, 15.299], [-4.523, 2.034, 15.731], [-7.16, 2.746, 15.758], [-2.943, 3.742, 15.992], [-6.806, 0.178, 16.593], [-1.635, 1.945, 16.664], [-5.48, -1.647, 17.095], [-1.313, 4.66, 17.459], [-3.883, 0.09, 17.444], [-7.502, -1.643, 17.891], [-3.553, 2.848, 18.274], [-6.117, 1.926, 18.414], [-2.175, 1.026, 18.808], [-5.782, -0.698, 19.217], [-0.615, 2.802, 19.224], [-4.18, 1.024, 19.565], [-0.289, 0.156, 20.072], [-2.813, -0.784, 20.146]]}}, {"contact_face": "(112)", "contact_strains_percent": [2.6, 1.4], "area_angstrom2": 75.2, "formula": "Al81B24N81W46", "electron_barrier_eV": 2.15, "hole_barrier_eV": 3.46, "interface_energy_J_per_m2": 3.45, "rough_electron_barrier_at_the_opposite_face_eV": 2.62, "k_mesh": [4, 4, 1], "largest_force_eV_per_angstrom": 0.109, "relaxation_settled": true, "thickest_mixed_layer_angstrom": 0.0, "contact_atoms": 70, "contact_atoms_over_3.6_angstrom_from_the_semiconductors": 45, "structure_from_the_learned_potential": {"lattice_angstrom": [[9.318, 0.0, 0.0], [-4.659, 8.069, 0.0], [2.775, 2.999, 34.511]], "species": ["B", "B", "B", "W", "W", "B", "W", "W", "W", "W", "W", "W", "B", "B", "W", "W", "W", "W", "W", "B", "B", "N", "N", "N", "N", "N", "N", "N", "N", "N", "Al", "Al", "Al", "Al", "Al", "Al", "Al", "Al", "Al", "N", "N", "N", "N", "N", "N", "N", "N", "N", "Al", "Al", "Al", "Al", "Al", "Al", "Al", "Al", "Al", "N", "N", "N", "N", "N", "N", "N", "N", "N", "Al", "Al", "Al", "Al", "Al", "Al", "Al", "Al", "Al", "N", "N", "N", "N", "N", "N", "N", "N", "N", "Al", "Al", "Al", "Al", "Al", "Al", "Al", "Al", "Al", "N", "N", "N", "N", "N", "N", "N", "N", "N", "Al", "Al", "Al", "Al", "Al", "Al", "Al", "Al", "Al", "N", "N", "N", "N", "N", "N", "N", "N", "N", "Al", "Al", "Al", "Al", "Al", "Al", "Al", "Al", "Al", "N", "N", "N", "N", "N", "N", "N", "N", "N", "Al", "Al", "Al", "Al", "Al", "Al", "Al", "Al", "Al", "N", "N", "N", "N", "N", "N", "N", "N", "N", "Al", "Al", "Al", "Al", "Al", "Al", "Al", "Al", "Al", "N", "N", "N", "N", "N", "N", "N", "N", "N", "Al", "Al", "Al", "Al", "Al", "Al", "Al", "Al", "Al", "W", "W", "B", "W", "W", "W", "B", "B", "B", "W", "W", "W", "W", "B", "B", "B", "B", "W", "W", "W", "W", "W", "W", "W", "W", "B", "B", "W", "W", "W", "W", "B", "B", "W", "W", "W", "W", "B", "B", "W", "W", "W", "W", "B", "B", "W", "W", "W", "W"], "cartesian_positions_angstrom": [[3.764, 2.836, -14.229], [1.416, 6.808, -14.224], [0.264, 0.811, -14.22], [-0.342, 3.167, -14.218], [2.033, 4.542, -14.219], [-2.006, 4.82, -14.205], [4.397, 0.451, -14.194], [-2.654, 7.135, -14.178], [5.023, 4.859, -13.459], [7.201, 0.745, -13.46], [1.912, 2.004, -12.731], [-0.304, 5.885, -12.632], [3.313, 3.741, -12.652], [-0.296, 1.658, -12.642], [4.864, 2.286, -12.244], [4.835, 7.647, -12.23], [7.269, 3.356, -12.23], [2.676, 6.132, -12.229], [-1.511, 7.95, -11.918], [-2.786, 5.676, -11.816], [1.093, 7.937, -11.804], [1.585, 2.635, -10.391], [-0.003, 5.38, -10.361], [3.054, 5.426, -10.318], [-1.567, 2.763, -10.302], [-3.081, 5.407, -10.285], [1.521, 8.052, -10.279], [4.678, 2.651, -10.216], [4.673, 8.018, -10.194], [-1.537, 8.037, -9.966], [1.518, 4.425, -9.798], [0.024, 1.806, -9.789], [4.637, 4.488, -9.759], [6.245, 1.794, -9.651], [-1.506, 4.53, -9.633], [3.086, 1.825, -9.629], [3.101, 7.189, -9.612], [0.04, 7.093, -9.586], [-3.126, 7.154, -9.542], [1.543, 4.469, -7.858], [-0.005, 1.798, -7.845], [4.66, 4.495, -7.846], [6.228, 1.784, -7.78], [-1.55, 4.493, -7.77], [3.094, 7.179, -7.76], [3.104, 1.809, -7.75], [0.026, 7.151, -7.725], [-3.123, 7.159, -7.7], [3.093, 5.363, -7.203], [1.538, 2.693, -7.191], [4.663, 2.703, -7.187], [-1.538, 2.688, -7.18], [3.114, 0.001, -7.164], [-0.011, 0.022, -7.161], [0.019, 5.36, -7.152], [6.2, 5.365, -7.146], [6.213, 0.002, -7.131], [-0.007, 0.008, -5.274], [-1.549, 2.688, -5.288], [-3.111, 5.369, -5.268], [3.109, 0.001, -5.273], [1.546, 2.692, -5.293], [0.006, 5.369, -5.271], [6.214, 0.003, -5.259], [4.663, 2.695, -5.291], [3.103, 5.372, -5.303], [3.107, 7.168, -4.675], [6.213, 1.799, -4.674], [4.653, 4.48, -4.672], [-3.107, 7.174, -4.68], [0.0, 1.796, -4.672], [-1.553, 4.479, -4.673], [-0.001, 7.17, -4.672], [3.105, 1.796, -4.685], [1.556, 4.478, -4.673], [3.106, 7.173, -2.781], [6.212, 1.793, -2.781], [4.659, 4.483, -2.781], [-3.106, 7.173, -2.781], [0.0, 1.793, -2.781], [-1.553, 4.483, -2.781], [0.0, 7.173, -2.781], [3.106, 1.793, -2.781], [1.553, 4.483, -2.781], [0.0, 0.0, -2.193], [-1.553, 2.69, -2.193], [-3.106, 5.38, -2.193], [3.106, 0.0, -2.193], [1.553, 2.69, -2.193], [0.0, 5.38, -2.193], [6.212, 0.0, -2.193], [4.659, 2.69, -2.193], [3.106, 5.38, -2.193], [0.0, 0.0, -0.294], [-1.553, 2.69, -0.294], [-3.106, 5.38, -0.294], [3.106, 0.0, -0.294], [1.553, 2.69, -0.294], [0.0, 5.38, -0.294], [6.212, 0.0, -0.294], [4.659, 2.69, -0.294], [3.106, 5.38, -0.294], [3.106, 7.173, 0.294], [6.212, 1.793, 0.294], [4.659, 4.483, 0.294], [-3.106, 7.173, 0.294], [0.0, 1.793, 0.294], [-1.553, 4.483, 0.294], [0.0, 7.173, 0.294], [3.106, 1.793, 0.294], [1.553, 4.483, 0.294], [3.106, 7.173, 2.193], [6.212, 1.793, 2.193], [4.659, 4.483, 2.193], [-3.106, 7.173, 2.193], [0.0, 1.793, 2.193], [-1.553, 4.483, 2.193], [0.0, 7.173, 2.193], [3.106, 1.793, 2.193], [1.553, 4.483, 2.193], [0.0, 0.0, 2.781], [-1.553, 2.69, 2.781], [-3.106, 5.38, 2.781], [3.106, 0.0, 2.781], [1.553, 2.69, 2.781], [0.0, 5.38, 2.781], [6.212, 0.0, 2.781], [4.659, 2.69, 2.781], [3.106, 5.38, 2.781], [-0.002, 0.002, 4.684], [-1.547, 2.691, 4.701], [-3.112, 5.372, 4.704], [3.106, 0.005, 4.69], [1.55, 2.693, 4.698], [0.002, 5.374, 4.694], [6.224, 0.004, 4.705], [4.656, 2.69, 4.679], [3.099, 5.378, 4.693], [3.122, 7.163, 5.266], [6.206, 1.81, 5.252], [4.64, 4.472, 5.261], [-3.112, 7.176, 5.24], [0.005, 1.787, 5.266], [-1.55, 4.484, 5.263], [0.003, 7.171, 5.234], [3.107, 1.806, 5.258], [1.555, 4.481, 5.278], [0.012, 7.177, 7.135], [-3.113, 7.178, 7.145], [6.203, 1.828, 7.173], [3.109, 1.816, 7.173], [4.616, 4.459, 7.179], [-1.55, 4.488, 7.206], [0.006, 1.775, 7.201], [3.144, 7.156, 7.206], [1.55, 4.482, 7.22], [6.231, 0.016, 7.644], [3.107, 0.01, 7.654], [6.161, 5.38, 7.671], [-1.542, 2.68, 7.716], [0.008, 5.409, 7.726], [1.554, 2.678, 7.774], [-4.628, 8.061, 7.773], [3.103, 5.366, 7.803], [4.644, 2.692, 7.794], [6.27, 0.052, 9.512], [3.118, 0.02, 9.528], [6.107, 5.366, 9.541], [-1.517, 2.68, 9.678], [-0.013, 5.451, 9.675], [1.547, 2.651, 9.71], [3.09, 5.362, 9.808], [-4.592, 8.06, 9.814], [4.636, 2.689, 9.824], [-1.65, 4.519, 10.0], [0.051, 7.366, 10.144], [3.082, 7.229, 10.185], [6.266, 1.766, 10.197], [-2.948, 7.092, 10.212], [1.527, 4.423, 10.3], [3.057, 1.714, 10.323], [0.02, 1.817, 10.397], [4.703, 4.513, 10.536], [-0.313, 5.59, 11.968], [4.894, 7.434, 12.345], [0.757, 7.658, 12.368], [4.805, 1.964, 12.357], [7.319, 3.303, 12.362], [2.573, 5.884, 12.374], [-2.684, 5.782, 12.402], [3.099, 3.684, 12.574], [-0.372, 1.687, 12.573], [-1.534, 7.764, 12.895], [0.878, 3.535, 13.038], [4.927, 4.681, 13.448], [7.142, 0.606, 13.464], [-3.245, 6.648, 14.209], [-0.93, 2.569, 14.266], [2.608, 4.628, 14.29], [4.878, 0.616, 14.296], [0.827, 6.355, 14.326], [0.801, 0.924, 14.341], [-1.548, 4.979, 14.331], [3.156, 2.305, 14.348], [6.052, 2.656, 14.938], [3.705, 6.694, 14.945], [0.773, 3.702, 15.635], [-1.559, 7.729, 15.58], [-1.582, 3.727, 16.363], [-3.906, 7.762, 16.362], [3.683, 4.042, 16.302], [1.347, 8.092, 16.293], [8.339, 1.362, 16.291], [5.999, 5.411, 16.282], [1.94, 5.738, 16.342], [4.273, 1.696, 16.336], [1.946, 1.683, 16.986], [-0.392, 5.735, 16.971], [5.983, 2.741, 17.643], [3.652, 6.784, 17.63], [3.672, 2.731, 18.284], [1.328, 6.776, 18.277], [-0.423, 3.07, 18.304], [-2.757, 7.102, 18.305], [4.252, 0.385, 18.304], [1.928, 4.429, 18.311], [-2.16, 4.736, 18.249], [0.166, 0.724, 18.272], [7.146, 0.732, 19.016], [4.832, 4.756, 19.002], [1.889, 1.767, 19.625], [-0.442, 5.806, 19.616]]}, "structure_relaxed_in_r2scan": {"lattice_angstrom": [[9.318, 0.0, 0.0], [-4.659, 8.069, 0.0], [2.77, 3.078, 34.615]], "species": ["B", "B", "B", "W", "W", "B", "W", "W", "W", "W", "W", "W", "B", "B", "W", "W", "W", "W", "W", "B", "B", "N", "N", "N", "N", "N", "N", "N", "N", "N", "Al", "Al", "Al", "Al", "Al", "Al", "Al", "Al", "Al", "N", "N", "N", "N", "N", "N", "N", "N", "N", "Al", "Al", "Al", "Al", "Al", "Al", "Al", "Al", "Al", "N", "N", "N", "N", "N", "N", "N", "N", "N", "Al", "Al", "Al", "Al", "Al", "Al", "Al", "Al", "Al", "N", "N", "N", "N", "N", "N", "N", "N", "N", "Al", "Al", "Al", "Al", "Al", "Al", "Al", "Al", "Al", "N", "N", "N", "N", "N", "N", "N", "N", "N", "Al", "Al", "Al", "Al", "Al", "Al", "Al", "Al", "Al", "N", "N", "N", "N", "N", "N", "N", "N", "N", "Al", "Al", "Al", "Al", "Al", "Al", "Al", "Al", "Al", "N", "N", "N", "N", "N", "N", "N", "N", "N", "Al", "Al", "Al", "Al", "Al", "Al", "Al", "Al", "Al", "N", "N", "N", "N", "N", "N", "N", "N", "N", "Al", "Al", "Al", "Al", "Al", "Al", "Al", "Al", "Al", "N", "N", "N", "N", "N", "N", "N", "N", "N", "Al", "Al", "Al", "Al", "Al", "Al", "Al", "Al", "Al", "W", "W", "B", "W", "W", "W", "B", "B", "B", "W", "W", "W", "W", "B", "B", "B", "B", "W", "W", "W", "W", "W", "W", "W", "W", "B", "B", "W", "W", "W", "W", "B", "B", "W", "W", "W", "W", "B", "B", "W", "W", "W", "W", "B", "B", "W", "W", "W", "W"], "cartesian_positions_angstrom": [[3.739, 2.774, -14.244], [1.386, 6.736, -14.167], [0.211, 0.741, -14.221], [-0.38, 3.085, -14.256], [2.009, 4.469, -14.268], [-2.07, 4.772, -14.259], [4.372, 0.404, -14.155], [-2.704, 7.093, -14.316], [4.987, 4.799, -13.422], [7.193, 0.639, -13.491], [1.903, 1.94, -12.792], [-0.558, 5.672, -12.736], [3.259, 3.705, -12.667], [-0.316, 1.597, -12.658], [4.844, 2.269, -12.288], [4.922, 7.6, -12.225], [7.288, 3.359, -12.281], [2.774, 6.012, -12.315], [-1.73, 7.79, -11.948], [-2.908, 5.635, -11.66], [1.681, 8.266, -11.6], [1.571, 2.641, -10.341], [0.003, 5.418, -10.356], [3.043, 5.434, -10.307], [-1.568, 2.782, -10.295], [-3.118, 5.361, -10.149], [1.561, 8.104, -10.185], [4.667, 2.631, -10.217], [4.672, 8.008, -10.161], [-1.529, 8.02, -9.99], [1.511, 4.432, -9.812], [0.012, 1.801, -9.804], [4.604, 4.465, -9.746], [6.244, 1.873, -9.613], [-1.501, 4.54, -9.644], [3.079, 1.807, -9.666], [3.13, 7.161, -9.592], [0.043, 7.111, -9.592], [-3.13, 7.139, -9.542], [1.542, 4.476, -7.836], [-0.012, 1.796, -7.822], [4.639, 4.482, -7.805], [6.226, 1.803, -7.737], [-1.538, 4.499, -7.747], [3.098, 7.174, -7.726], [3.104, 1.798, -7.75], [0.034, 7.164, -7.717], [-3.114, 7.16, -7.676], [3.087, 5.36, -7.192], [1.539, 2.69, -7.214], [4.648, 2.699, -7.179], [-1.529, 2.699, -7.174], [3.115, 0.002, -7.17], [-0.004, 0.022, -7.164], [0.023, 5.368, -7.157], [6.197, 5.36, -7.163], [6.221, 0.012, -7.131], [-0.005, 0.009, -5.264], [-1.546, 2.692, -5.272], [-3.112, 5.368, -5.264], [3.112, 0.0, -5.265], [1.547, 2.692, -5.291], [0.006, 5.376, -5.262], [6.214, 0.007, -5.248], [4.659, 2.693, -5.274], [3.101, 5.374, -5.282], [3.108, 7.17, -4.682], [6.214, 1.802, -4.68], [4.654, 4.48, -4.68], [-3.106, 7.172, -4.692], [0.002, 1.798, -4.68], [-1.552, 4.482, -4.681], [0.001, 7.173, -4.678], [3.102, 1.795, -4.692], [1.554, 4.476, -4.68], [3.106, 7.173, -2.781], [6.212, 1.793, -2.781], [4.659, 4.483, -2.781], [-3.106, 7.173, -2.781], [0.0, 1.793, -2.781], [-1.553, 4.483, -2.781], [0.0, 7.173, -2.781], [3.106, 1.793, -2.781], [1.553, 4.483, -2.781], [0.0, 0.0, -2.193], [-1.553, 2.69, -2.193], [-3.106, 5.38, -2.193], [3.106, 0.0, -2.193], [1.553, 2.69, -2.193], [0.0, 5.38, -2.193], [6.212, 0.0, -2.193], [4.659, 2.69, -2.193], [3.106, 5.38, -2.193], [0.0, 0.0, -0.294], [-1.553, 2.69, -0.294], [-3.106, 5.38, -0.294], [3.106, 0.0, -0.294], [1.553, 2.69, -0.294], [0.0, 5.38, -0.294], [6.212, 0.0, -0.294], [4.659, 2.69, -0.294], [3.106, 5.38, -0.294], [3.106, 7.173, 0.294], [6.212, 1.793, 0.294], [4.659, 4.483, 0.294], [-3.106, 7.173, 0.294], [0.0, 1.793, 0.294], [-1.553, 4.483, 0.294], [0.0, 7.173, 0.294], [3.106, 1.793, 0.294], [1.553, 4.483, 0.294], [3.106, 7.173, 2.193], [6.212, 1.793, 2.193], [4.659, 4.483, 2.193], [-3.106, 7.173, 2.193], [0.0, 1.793, 2.193], [-1.553, 4.483, 2.193], [0.0, 7.173, 2.193], [3.106, 1.793, 2.193], [1.553, 4.483, 2.193], [0.0, 0.0, 2.781], [-1.553, 2.69, 2.781], [-3.106, 5.38, 2.781], [3.106, 0.0, 2.781], [1.553, 2.69, 2.781], [0.0, 5.38, 2.781], [6.212, 0.0, 2.781], [4.659, 2.69, 2.781], [3.106, 5.38, 2.781], [-0.002, 0.002, 4.675], [-1.549, 2.693, 4.69], [-3.11, 5.376, 4.688], [3.107, 0.006, 4.682], [1.55, 2.695, 4.684], [0.001, 5.377, 4.683], [6.222, 0.004, 4.688], [4.655, 2.69, 4.67], [3.097, 5.378, 4.685], [3.118, 7.167, 5.277], [6.205, 1.805, 5.262], [4.646, 4.475, 5.267], [-3.111, 7.178, 5.257], [0.006, 1.789, 5.274], [-1.55, 4.487, 5.275], [0.005, 7.172, 5.252], [3.104, 1.805, 5.27], [1.549, 4.481, 5.292], [0.015, 7.177, 7.142], [-3.111, 7.181, 7.147], [6.2, 1.819, 7.161], [3.102, 1.813, 7.168], [4.632, 4.464, 7.161], [-1.551, 4.492, 7.192], [0.009, 1.781, 7.181], [3.134, 7.16, 7.189], [1.538, 4.48, 7.212], [6.23, 0.015, 7.699], [3.112, 0.008, 7.699], [6.168, 5.385, 7.711], [-1.544, 2.677, 7.73], [0.001, 5.411, 7.778], [1.55, 2.678, 7.812], [-4.637, 8.069, 7.801], [3.105, 5.36, 7.8], [4.642, 2.695, 7.807], [6.282, 0.055, 9.559], [3.137, 0.012, 9.554], [6.135, 5.384, 9.57], [-1.518, 2.674, 9.635], [-0.027, 5.446, 9.707], [1.548, 2.657, 9.731], [3.105, 5.339, 9.717], [-4.608, 8.076, 9.755], [4.636, 2.697, 9.754], [-1.645, 4.496, 10.051], [0.07, 7.374, 10.239], [3.106, 7.184, 10.216], [6.255, 1.8, 10.228], [-2.972, 7.13, 10.248], [1.553, 4.444, 10.332], [3.077, 1.717, 10.353], [0.001, 1.815, 10.416], [4.687, 4.507, 10.487], [-0.297, 5.551, 12.018], [4.908, 7.352, 12.462], [0.703, 7.677, 12.482], [4.816, 1.961, 12.441], [7.283, 3.307, 12.47], [2.522, 5.966, 12.513], [-2.624, 5.732, 12.469], [3.127, 3.724, 12.643], [-0.393, 1.654, 12.64], [-1.599, 7.749, 12.928], [0.898, 3.503, 13.063], [4.951, 4.705, 13.511], [7.126, 0.596, 13.553], [-3.211, 6.62, 14.305], [-0.906, 2.51, 14.262], [2.633, 4.568, 14.301], [4.875, 0.508, 14.245], [0.804, 6.317, 14.404], [0.818, 0.896, 14.4], [-1.556, 4.932, 14.413], [3.176, 2.266, 14.404], [6.058, 2.607, 15.039], [3.704, 6.642, 15.041], [0.75, 3.685, 15.672], [-1.543, 7.715, 15.656], [-1.599, 3.722, 16.464], [-3.931, 7.747, 16.43], [3.644, 4.066, 16.352], [1.322, 8.092, 16.352], [8.335, 1.372, 16.347], [6.001, 5.399, 16.366], [1.906, 5.775, 16.45], [4.247, 1.737, 16.452], [1.923, 1.663, 17.011], [-0.397, 5.694, 17.05], [5.972, 2.75, 17.719], [3.643, 6.777, 17.726], [3.652, 2.689, 18.246], [1.315, 6.76, 18.308], [-0.443, 3.031, 18.404], [-2.778, 7.083, 18.373], [4.24, 0.362, 18.355], [1.912, 4.414, 18.376], [-2.173, 4.724, 18.346], [0.158, 0.709, 18.295], [7.141, 0.729, 19.087], [4.802, 4.748, 19.07], [1.872, 1.776, 19.661], [-0.464, 5.836, 19.69]]}}, {"contact_face": "(100)", "contact_strains_percent": [-2.1, -3.2], "area_angstrom2": 50.1, "formula": "Al54B21N54W32", "electron_barrier_eV": 2.62, "hole_barrier_eV": 2.99, "interface_energy_J_per_m2": 3.06, "rough_electron_barrier_at_the_opposite_face_eV": 2.06, "k_mesh": [6, 4, 1], "largest_force_eV_per_angstrom": 0.058, "relaxation_settled": true, "thickest_mixed_layer_angstrom": 0.0, "contact_atoms": 53, "contact_atoms_over_3.6_angstrom_from_the_semiconductors": 32, "structure_from_the_learned_potential": {"lattice_angstrom": [[0.0, 5.38, 0.0], [-9.318, 0.0, 0.0], [3.57, 1.658, 35.12]], "species": ["B", "B", "B", "B", "W", "W", "W", "W", "W", "W", "W", "W", "B", "B", "B", "N", "N", "N", "N", "N", "N", "Al", "Al", "Al", "Al", "Al", "Al", "N", "N", "N", "N", "N", "N", "Al", "Al", "Al", "Al", "Al", "Al", "N", "N", "N", "N", "N", "N", "Al", "Al", "Al", "Al", "Al", "Al", "N", "N", "N", "N", "N", "N", "Al", "Al", "Al", "Al", "Al", "Al", "N", "N", "N", "N", "N", "N", "Al", "Al", "Al", "Al", "Al", "Al", "N", "N", "N", "N", "N", "N", "Al", "Al", "Al", "Al", "Al", "Al", "N", "N", "N", "N", "N", "N", "Al", "Al", "Al", "Al", "Al", "Al", "N", "N", "N", "N", "N", "N", "Al", "Al", "Al", "Al", "Al", "Al", "N", "N", "N", "N", "N", "N", "Al", "Al", "Al", "Al", "Al", "Al", "B", "B", "B", "B", "B", "B", "W", "W", "W", "W", "W", "W", "W", "W", "B", "B", "B", "B", "W", "W", "W", "W", "W", "W", "W", "W", "B", "B", "B", "B", "W", "W", "W", "W", "W", "W", "W", "W"], "cartesian_positions_angstrom": [[-6.361, 0.152, -14.36], [-3.858, 0.12, -14.298], [-8.53, 0.162, -14.276], [-1.693, 0.112, -14.256], [-7.429, 3.734, -13.443], [-5.141, 1.897, -13.417], [-0.469, 1.88, -13.324], [-2.768, 3.687, -13.247], [-5.171, 4.68, -12.539], [-0.378, 4.68, -12.404], [-2.833, 0.935, -12.377], [-7.343, 1.0, -12.349], [-8.476, 2.855, -11.723], [-4.198, 2.782, -11.618], [-1.514, 2.796, -11.525], [-6.2, 5.353, -10.509], [-7.826, 2.533, -10.372], [-0.032, 5.294, -10.306], [-3.086, 0.131, -10.268], [-4.587, 2.744, -10.145], [-1.542, 2.7, -10.038], [-7.768, 4.428, -9.794], [-6.154, 1.769, -9.75], [-4.61, 4.562, -9.68], [-1.596, 4.526, -9.628], [-0.039, 1.674, -9.618], [-3.092, 1.812, -9.519], [-7.749, 4.457, -7.886], [-6.214, 1.785, -7.871], [-4.664, 4.512, -7.805], [-9.307, 1.763, -7.761], [-1.566, 4.495, -7.745], [-3.11, 1.802, -7.678], [-6.224, 0.0, -7.199], [-7.756, 2.679, -7.198], [-9.304, 5.352, -7.169], [-4.677, 2.706, -7.171], [-1.54, 2.694, -7.138], [-3.111, 0.004, -7.122], [-6.221, 5.383, -5.308], [-7.757, 2.691, -5.307], [-3.112, 5.373, -5.252], [-4.676, 2.697, -5.286], [0.012, -0.01, -5.284], [-1.544, 2.688, -5.262], [-7.761, 4.478, -4.671], [0.008, 1.789, -4.675], [-4.669, 4.485, -4.668], [-6.216, 1.792, -4.673], [-1.549, 4.481, -4.664], [-3.11, 1.798, -4.674], [-7.765, 4.483, -2.781], [0.0, 1.793, -2.781], [-4.659, 4.483, -2.781], [-6.212, 1.793, -2.781], [-1.553, 4.483, -2.781], [-3.106, 1.793, -2.781], [-6.212, 5.38, -2.193], [-7.765, 2.69, -2.193], [-3.106, 5.38, -2.193], [-4.659, 2.69, -2.193], [0.0, 0.0, -2.193], [-1.553, 2.69, -2.193], [-6.212, 5.38, -0.294], [-7.765, 2.69, -0.294], [-3.106, 5.38, -0.294], [-4.659, 2.69, -0.294], [0.0, 0.0, -0.294], [-1.553, 2.69, -0.294], [-7.765, 4.483, 0.294], [0.0, 1.793, 0.294], [-4.659, 4.483, 0.294], [-6.212, 1.793, 0.294], [-1.553, 4.483, 0.294], [-3.106, 1.793, 0.294], [-7.765, 4.483, 2.193], [0.0, 1.793, 2.193], [-4.659, 4.483, 2.193], [-6.212, 1.793, 2.193], [-1.553, 4.483, 2.193], [-3.106, 1.793, 2.193], [-6.212, 5.38, 2.781], [-7.765, 2.69, 2.781], [-3.106, 5.38, 2.781], [-4.659, 2.69, 2.781], [0.0, 0.0, 2.781], [-1.553, 2.69, 2.781], [-6.212, 5.378, 4.682], [-7.768, 2.693, 4.69], [-3.104, 5.379, 4.689], [-4.656, 2.693, 4.69], [-0.002, -0.001, 4.689], [-1.553, 2.691, 4.684], [-7.765, 4.489, 5.268], [-0.005, 1.792, 5.262], [-4.659, 4.489, 5.268], [-6.212, 1.791, 5.252], [-1.553, 4.48, 5.269], [-3.102, 1.792, 5.262], [-6.211, 1.79, 7.153], [-0.008, 1.79, 7.174], [-3.096, 1.79, 7.174], [-4.659, 4.497, 7.188], [-7.764, 4.496, 7.188], [-1.553, 4.476, 7.189], [-7.763, 2.688, 7.711], [-4.66, 2.688, 7.711], [-3.098, 0.003, 7.754], [-0.008, 0.003, 7.755], [-1.552, 2.684, 7.759], [-6.212, 0.017, 7.762], [-4.663, 2.687, 9.606], [-7.763, 2.686, 9.607], [-3.09, 5.38, 9.702], [-0.018, 5.379, 9.703], [-1.553, 2.665, 9.718], [-6.213, 0.027, 9.719], [-7.769, 4.468, 10.218], [-4.657, 4.467, 10.22], [-3.144, 1.796, 10.283], [-9.282, 1.796, 10.285], [-6.213, 1.845, 10.31], [-1.555, 4.452, 10.314], [-8.533, 2.88, 12.233], [-3.874, 2.879, 12.232], [-4.738, 4.37, 12.465], [-7.672, 4.372, 12.468], [-3.016, 4.378, 12.469], [-0.074, 4.376, 12.472], [-1.543, 2.73, 13.027], [-6.205, 2.665, 13.094], [-8.533, 0.924, 13.266], [-3.875, 0.923, 13.267], [-1.545, 5.294, 13.988], [-6.205, 5.274, 14.023], [-3.868, 3.514, 14.375], [-8.541, 3.514, 14.38], [-0.574, 1.756, 15.06], [-2.512, 1.759, 15.06], [-5.239, 1.752, 15.076], [-7.172, 1.751, 15.077], [-8.53, 0.058, 16.088], [-3.876, 0.061, 16.077], [-1.543, 3.611, 16.055], [-6.206, 3.603, 16.084], [-1.545, 0.895, 16.991], [-6.205, 0.89, 17.015], [-8.532, 2.665, 17.006], [-3.876, 2.669, 16.991], [-5.044, 4.477, 17.954], [-0.353, 4.486, 17.955], [-7.38, 4.477, 17.969], [-2.716, 4.485, 17.947], [-6.217, 2.682, 18.946], [-1.531, 2.696, 18.91], [-8.52, 0.895, 18.949], [-3.886, 0.895, 18.915], [-8.531, 3.607, 19.863], [-3.882, 3.596, 19.801], [-6.208, -0.003, 19.869], [-1.531, 0.027, 19.826]]}, "structure_relaxed_in_r2scan": {"lattice_angstrom": [[0.0, 5.38, 0.0], [-9.318, 0.0, 0.0], [3.577, 1.691, 35.137]], "species": ["B", "B", "B", "B", "W", "W", "W", "W", "W", "W", "W", "W", "B", "B", "B", "N", "N", "N", "N", "N", "N", "Al", "Al", "Al", "Al", "Al", "Al", "N", "N", "N", "N", "N", "N", "Al", "Al", "Al", "Al", "Al", "Al", "N", "N", "N", "N", "N", "N", "Al", "Al", "Al", "Al", "Al", "Al", "N", "N", "N", "N", "N", "N", "Al", "Al", "Al", "Al", "Al", "Al", "N", "N", "N", "N", "N", "N", "Al", "Al", "Al", "Al", "Al", "Al", "N", "N", "N", "N", "N", "N", "Al", "Al", "Al", "Al", "Al", "Al", "N", "N", "N", "N", "N", "N", "Al", "Al", "Al", "Al", "Al", "Al", "N", "N", "N", "N", "N", "N", "Al", "Al", "Al", "Al", "Al", "Al", "N", "N", "N", "N", "N", "N", "Al", "Al", "Al", "Al", "Al", "Al", "B", "B", "B", "B", "B", "B", "W", "W", "W", "W", "W", "W", "W", "W", "B", "B", "B", "B", "W", "W", "W", "W", "W", "W", "W", "W", "B", "B", "B", "B", "W", "W", "W", "W", "W", "W", "W", "W"], "cartesian_positions_angstrom": [[-6.45, 0.168, -14.366], [-3.764, 0.117, -14.296], [-8.467, 0.176, -14.292], [-1.789, 0.121, -14.252], [-7.432, 3.722, -13.422], [-5.138, 1.855, -13.44], [-0.458, 1.852, -13.362], [-2.773, 3.65, -13.193], [-5.165, 4.674, -12.562], [-0.38, 4.688, -12.45], [-2.839, 0.955, -12.385], [-7.329, 0.948, -12.359], [-8.547, 2.814, -11.712], [-4.272, 2.805, -11.586], [-1.373, 2.807, -11.524], [-6.222, 5.371, -10.464], [-7.845, 2.554, -10.344], [-0.018, 5.298, -10.274], [-3.08, 0.133, -10.221], [-4.611, 2.73, -10.112], [-1.528, 2.685, -10.032], [-7.77, 4.427, -9.785], [-6.178, 1.771, -9.733], [-4.616, 4.569, -9.705], [-1.587, 4.519, -9.648], [-0.035, 1.664, -9.609], [-3.092, 1.817, -9.521], [-7.749, 4.457, -7.843], [-6.22, 1.789, -7.83], [-4.666, 4.518, -7.786], [-9.308, 1.762, -7.729], [-1.562, 4.494, -7.729], [-3.108, 1.812, -7.661], [-6.223, 0.002, -7.197], [-7.759, 2.68, -7.19], [-9.304, 5.35, -7.17], [-4.678, 2.715, -7.181], [-1.538, 2.698, -7.144], [-3.11, 0.007, -7.14], [-6.218, 5.385, -5.292], [-7.759, 2.694, -5.288], [-3.112, 5.377, -5.25], [-4.676, 2.698, -5.278], [0.01, -0.011, -5.271], [-1.542, 2.69, -5.251], [-7.76, 4.481, -4.677], [0.008, 1.788, -4.682], [-4.667, 4.486, -4.677], [-6.216, 1.794, -4.68], [-1.551, 4.483, -4.674], [-3.11, 1.8, -4.686], [-7.765, 4.483, -2.781], [0.0, 1.793, -2.781], [-4.659, 4.483, -2.781], [-6.212, 1.793, -2.781], [-1.553, 4.483, -2.781], [-3.106, 1.793, -2.781], [-6.212, 5.38, -2.193], [-7.765, 2.69, -2.193], [-3.106, 5.38, -2.193], [-4.659, 2.69, -2.193], [0.0, 0.0, -2.193], [-1.553, 2.69, -2.193], [-6.212, 5.38, -0.294], [-7.765, 2.69, -0.294], [-3.106, 5.38, -0.294], [-4.659, 2.69, -0.294], [0.0, 0.0, -0.294], [-1.553, 2.69, -0.294], [-7.765, 4.483, 0.294], [0.0, 1.793, 0.294], [-4.659, 4.483, 0.294], [-6.212, 1.793, 0.294], [-1.553, 4.483, 0.294], [-3.106, 1.793, 0.294], [-7.765, 4.483, 2.193], [0.0, 1.793, 2.193], [-4.659, 4.483, 2.193], [-6.212, 1.793, 2.193], [-1.553, 4.483, 2.193], [-3.106, 1.793, 2.193], [-6.212, 5.38, 2.781], [-7.765, 2.69, 2.781], [-3.106, 5.38, 2.781], [-4.659, 2.69, 2.781], [0.0, 0.0, 2.781], [-1.553, 2.69, 2.781], [-6.212, 5.371, 4.672], [-7.768, 2.688, 4.682], [-3.103, 5.375, 4.682], [-4.655, 2.688, 4.681], [-0.003, -0.005, 4.682], [-1.553, 2.687, 4.679], [-7.765, 4.484, 5.274], [-0.005, 1.787, 5.272], [-4.659, 4.484, 5.274], [-6.212, 1.784, 5.256], [-1.553, 4.475, 5.281], [-3.101, 1.787, 5.272], [-6.211, 1.778, 7.138], [-0.009, 1.781, 7.172], [-3.096, 1.781, 7.172], [-4.659, 4.486, 7.176], [-7.765, 4.486, 7.177], [-1.553, 4.466, 7.19], [-7.756, 2.676, 7.727], [-4.666, 2.676, 7.727], [-3.102, -0.007, 7.776], [-0.004, -0.007, 7.776], [-1.552, 2.673, 7.786], [-6.212, 0.006, 7.782], [-4.672, 2.674, 9.59], [-7.749, 2.674, 9.59], [-3.094, 5.375, 9.695], [-0.012, 5.374, 9.698], [-1.552, 2.66, 9.72], [-6.212, 0.011, 9.702], [-7.757, 4.445, 10.243], [-4.667, 4.446, 10.243], [-3.156, 1.799, 10.281], [-9.266, 1.799, 10.282], [-6.21, 1.822, 10.359], [-1.554, 4.456, 10.308], [-8.557, 2.886, 12.232], [-3.847, 2.887, 12.232], [-4.731, 4.376, 12.459], [-7.675, 4.376, 12.462], [-3.0, 4.389, 12.486], [-0.086, 4.389, 12.488], [-1.543, 2.741, 13.119], [-6.203, 2.682, 13.074], [-8.523, 0.914, 13.298], [-3.886, 0.915, 13.296], [-1.546, 5.333, 13.979], [-6.204, 5.299, 14.001], [-3.876, 3.532, 14.369], [-8.531, 3.531, 14.37], [-0.566, 1.811, 15.087], [-2.526, 1.813, 15.085], [-5.241, 1.811, 15.075], [-7.17, 1.808, 15.074], [-8.536, 0.122, 16.067], [-3.878, 0.124, 16.061], [-1.544, 3.684, 16.072], [-6.21, 3.676, 16.096], [-1.548, 0.942, 17.004], [-6.206, 0.936, 17.004], [-8.541, 2.739, 17.021], [-3.872, 2.744, 17.014], [-5.099, 4.524, 17.958], [-0.4, 4.532, 17.975], [-7.344, 4.527, 17.971], [-2.667, 4.53, 17.965], [-6.218, 2.729, 18.988], [-1.533, 2.724, 18.985], [-8.519, 0.927, 18.923], [-3.9, 0.906, 18.9], [-8.528, 3.674, 19.85], [-3.89, 3.662, 19.79], [-6.215, 0.066, 19.881], [-1.525, 0.102, 19.885]]}}], "notes_on_the_results": {"notes": ["the search could add or remove atoms at the chemical potentials given, as if from a reservoir, and the interface energy includes what that gained; had the two crystals been their only source, with pure elements left over, the same cells would give 3.34 J/m², or less if those elements reacted in turn"]}, "run_times": ["structure search with the learned potential PET-MAD, 6 runs (134 to 242 atoms): 669 to 1,451 s each on 16 vCPUs (AMD EPYC).", "r²SCAN relaxation in our DFT code, 4 runs (134 to 232 atoms): 156 to 300 s each on 16 vCPUs (AMD EPYC).", "r²SCAN single point in our DFT code (192 atoms): 862 s on 16 vCPUs (AMD EPYC).", "r²SCAN single point in our DFT code, 3 runs (134 to 232 atoms): 96 to 355 s each on 16 vCPUs (AMD EPYC, Intel Xeon)."]}